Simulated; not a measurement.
{"material": "Zn(0001) on Ta-ended Ta₂AlC(0001) (211 MAX structure)", "family": "metal films on conducting carbides and nitrides", "design": {"metal": "Zn(0001)", "substrate": "Ta2AlC(0001):Ta"}, "interface": "Zn(0001) on Ta-ended Ta₂AlC(0001) (211 MAX structure)", "metal_structure": "hcp", "model": "A clean film on a clean face, at 0 K. It is strained to a common cell with at least six of its atoms to a layer, and never to a smaller one or a multiple of that, even where the two lattices match, so it usually meets the face at many different sites. The work of adhesion is the work to part them, or twice the metal's surface energy if that is less. The contact angle follows from it by the Young–Dupré equation.", "method": "r²SCAN+rVV10 with PAW at 450 eV, in the DFT code. The learned potential PET-MAD searched for the face's reconstruction and the film's placing, and DFT relaxed the lowest that it found, with the ceramic's lower half held and the film's outer layers rigid. There is no dipole correction. Each material's crystal and surface energy, and an insulator's band edges, were calculated once beforehand, and aren't among this design's timed runs.", "check_against_measurements": {"summary": "The work of adhesion was compared with published wetting, mostly read at second hand (Samsonov 1980, Xiao 1996, Nicholas 1998, Frage 2002, and others). Nearly all is of liquid drops, whose works were divided by 0.78, the median ratio of the liquids' measured tensions to the calculated surface energies. Only six pairs on these crystals were scored, too few for a verdict. Changes between Ag, Cu, Co and Ni on TiN were 0.89 J/m² off, against 1.68 for predicting none. The one change of substrate was 2.7 J/m² off, against a single doubtful angle for Co on ZrN, so the least change is supported only for a change of metal. On TiN and TiC, Ag, Cu, Co and Sn came out 0.5 to 1.2 J/m² too high. Pairs that reacted in the laboratory or were disputed were left out, though some are allowed here, such as Co on TiC. The angle was not scored, and the height is unchecked. Those six are all on the rock salt structure. Two that were found later, Cu on Mo₂C and Ag on Ti₂SnC, were missed by 0.1 and 0.2 J/m². The second was calculated to wet fully, so its value is just twice silver's surface energy. The other structures are unchecked, as are films of Sb, Bi and compounds.", "properties": {"work of adhesion": {"bar": "missed, with an error in a change of 1.30 J/m² where at most 0.45 was allowed, on 4 independent changes where 8 were needed", "least_change_taken_as_resolved": "1.5 J/m²"}}}, "warnings": ["This face's ending names its highest atoms, or an ionic crystal's highest cation, which needn't make up its whole outer plane."], "work_of_adhesion_J_per_m2": 1.15, "work_to_part_J_per_m2": 3.34, "work_to_part_before_sides_relax_J_per_m2": 4.02, "work_to_part_by_PET_MAD_J_per_m2": 3.02, "given_back_as_sides_relax_J_per_m2": {"film": 0.57, "ceramic": 0.1}, "contact_angle_degrees": 0, "metal_surface_energy_J_per_m2": 0.58, "ceramic_surface_energy_mean_of_both_faces_J_per_m2": 2.78, "first_layer_above_highest_ceramic_atom_angstrom": 2.11, "first_layer_to_nearest_ceramic_atom": {"Zn–Al": {"least_angstrom": 7.07, "mean_angstrom": 7.21, "film_atoms": 13, "film_atoms_near_the_least": 12, "near_means_within_angstrom": 0.35}, "Zn–Ta": {"least_angstrom": 2.72, "mean_angstrom": 2.75, "film_atoms": 13, "film_atoms_near_the_least": 13, "near_means_within_angstrom": 0.35}, "Zn–C": {"least_angstrom": 3.49, "mean_angstrom": 3.74, "film_atoms": 13, "film_atoms_near_the_least": 9, "near_means_within_angstrom": 0.35}}, "in_the_top_angstrom_of_a_cell_of_the_bare_face": "1 Ta", "area_angstrom2": 73.4, "film_principal_strains": [-0.0245, -0.0245], "angle_as_laid_between_film_shortest_in_plane_bond_and_face_shortest_repeat_degrees": 13.9, "k_mesh": [3, 3, 1], "crystals": ["Ta₂AlC is indexed in P63/mmc, with a = 3.069 Å, c = 13.909 Å, as DFT relaxed it. It started from the Materials Project's entry mp-1025441, which PET-MAD relaxed first."], "structure_relaxed_by_PET_MAD": {"cell_angstrom": [[9.206, 0.0, 0.0], [-4.603, 7.973, 0.0], [0.0, 0.0, 32.637]], "elements": ["Al", "Al", "Al", "Al", "Al", "Al", "Al", "Al", "Al", "Ta", "Ta", "Ta", "Ta", "Ta", "Ta", "Ta", "Ta", "Ta", "C", "C", "C", "C", "C", "C", "C", "C", "C", "Ta", "Ta", "Ta", "Ta", "Ta", "Ta", "Ta", "Ta", "Ta", "Al", "Al", "Al", "Al", "Al", "Al", "Al", "Al", "Al", "Ta", "Ta", "Ta", "Ta", "Ta", "Ta", "Ta", "Ta", "Ta", "C", "C", "C", "C", "C", "C", "C", "C", "C", "Ta", "Ta", "Ta", "Ta", "Ta", "Ta", "Ta", "Ta", "Ta", "Zn", "Zn", "Zn", "Zn", "Zn", "Zn", "Zn", "Zn", "Zn", "Zn", "Zn", "Zn", "Zn", "Zn", "Zn", "Zn", "Zn", "Zn", "Zn", "Zn", "Zn", "Zn", "Zn", "Zn", "Zn", "Zn", "Zn", "Zn", "Zn", "Zn", "Zn", "Zn", "Zn", "Zn", "Zn", "Zn", "Zn", "Zn", "Zn", "Zn", "Zn", "Zn", "Zn", "Zn", "Zn", "Zn", "Zn", "Zn", "Zn", "Zn", "Zn", "Zn"], "positions_angstrom": [[-0.003, 1.773, 5.5], [-1.537, 4.431, 5.5], [-3.071, 7.088, 5.5], [3.066, 1.773, 5.5], [1.532, 4.431, 5.5], [-0.003, 7.088, 5.5], [6.135, 1.773, 5.5], [4.6, 4.431, 5.5], [3.066, 7.088, 5.5], [1.529, 0.889, 7.719], [-0.006, 3.547, 7.719], [-1.54, 6.204, 7.719], [4.597, 0.889, 7.719], [3.063, 3.547, 7.719], [1.529, 6.204, 7.719], [7.666, 0.889, 7.719], [6.132, 3.547, 7.719], [4.597, 6.204, 7.719], [9.203, 0.002, 8.976], [7.669, 2.659, 8.976], [6.134, 5.317, 8.976], [3.066, 0.002, 8.976], [1.531, 2.659, 8.976], [-0.003, 5.317, 8.976], [6.134, 0.002, 8.976], [4.6, 2.659, 8.976], [3.066, 5.317, 8.976], [0.0, 1.772, 10.237], [-1.534, 4.429, 10.237], [-3.069, 7.087, 10.237], [3.069, 1.772, 10.237], [1.534, 4.429, 10.237], [-0.0, 7.087, 10.237], [6.137, 1.772, 10.237], [4.603, 4.429, 10.237], [3.069, 7.087, 10.237], [1.529, 0.883, 12.494], [0.001, 3.517, 12.487], [-1.558, 6.215, 12.487], [4.574, 0.888, 12.487], [3.057, 3.515, 12.487], [1.528, 6.197, 12.494], [7.689, 0.887, 12.486], [6.132, 3.539, 12.471], [4.613, 6.213, 12.487], [0.023, 1.756, 14.779], [-1.541, 4.423, 14.706], [-3.076, 7.112, 14.78], [3.042, 1.75, 14.78], [1.532, 4.385, 14.727], [-0.038, 7.102, 14.727], [6.134, 1.77, 14.706], [4.603, 4.423, 14.706], [3.1, 7.103, 14.727], [-4.582, 7.982, 16.078], [-1.524, 2.65, 15.992], [-3.077, 5.321, 15.992], [-1.559, 7.978, 16.078], [1.534, 2.624, 16.077], [-0.013, 5.303, 15.939], [1.532, 7.98, 15.939], [4.593, 2.641, 15.992], [3.078, 5.304, 15.939], [1.535, 0.88, 17.541], [-0.007, 3.572, 17.272], [-1.528, 6.167, 17.254], [4.633, 0.866, 17.274], [3.086, 3.56, 17.252], [1.532, 6.196, 17.11], [7.64, 0.886, 17.254], [6.135, 3.537, 17.167], [4.573, 6.175, 17.273], [-1.017, 7.58, 19.609], [0.286, 5.439, 19.405], [1.496, 7.648, 19.409], [1.526, 0.878, 20.464], [1.602, 3.305, 19.613], [2.81, 5.498, 19.405], [8.607, -0.271, 19.609], [3.642, 2.023, 19.562], [4.842, 4.232, 19.472], [6.066, 6.435, 19.57], [6.173, 2.067, 19.48], [-1.819, 4.297, 19.476], [-0.518, 2.138, 19.559], [-0.998, 5.61, 21.721], [0.796, 3.811, 22.387], [1.513, 6.18, 21.679], [-2.727, 7.343, 22.457], [2.624, 1.929, 22.47], [3.265, 4.284, 21.713], [3.915, 6.739, 22.387], [4.424, 0.008, 22.393], [5.068, 2.484, 22.068], [5.742, 4.953, 22.03], [6.873, 0.671, 21.733], [7.543, 3.131, 22.036], [0.035, 1.291, 22.458], [-1.326, 6.99, 24.767], [0.445, 5.151, 24.767], [1.153, 7.604, 24.767], [1.507, 0.858, 24.767], [2.215, 3.311, 24.767], [2.924, 5.764, 24.767], [8.235, 0.244, 24.767], [3.986, 1.471, 24.767], [4.694, 3.924, 24.767], [5.402, 6.377, 24.767], [6.464, 2.084, 24.767], [-2.034, 4.537, 24.767], [-0.263, 2.698, 24.767], [-0.971, 5.56, 27.137], [0.799, 3.72, 27.137], [1.507, 6.173, 27.137], [-2.742, 7.399, 27.137], [2.569, 1.88, 27.137], [3.278, 4.333, 27.137], [3.986, 6.786, 27.137], [4.34, 0.04, 27.137], [5.048, 2.493, 27.137], [5.756, 4.946, 27.137], [6.818, 0.653, 27.137], [7.526, 3.106, 27.137], [0.091, 1.267, 27.137]]}, "structure_relaxed_by_DFT": {"cell_angstrom": [[9.206, 0.0, 0.0], [-4.603, 7.973, 0.0], [0.0, 0.0, 32.637]], "elements": ["Al", "Al", "Al", "Al", "Al", "Al", "Al", "Al", "Al", "Ta", "Ta", "Ta", "Ta", "Ta", "Ta", "Ta", "Ta", "Ta", "C", "C", "C", "C", "C", "C", "C", "C", "C", "Ta", "Ta", "Ta", "Ta", "Ta", "Ta", "Ta", "Ta", "Ta", "Al", "Al", "Al", "Al", "Al", "Al", "Al", "Al", "Al", "Ta", "Ta", "Ta", "Ta", "Ta", "Ta", "Ta", "Ta", "Ta", "C", "C", "C", "C", "C", "C", "C", "C", "C", "Ta", "Ta", "Ta", "Ta", "Ta", "Ta", "Ta", "Ta", "Ta", "Zn", "Zn", "Zn", "Zn", "Zn", "Zn", "Zn", "Zn", "Zn", "Zn", "Zn", "Zn", "Zn", "Zn", "Zn", "Zn", "Zn", "Zn", "Zn", "Zn", "Zn", "Zn", "Zn", "Zn", "Zn", "Zn", "Zn", "Zn", "Zn", "Zn", "Zn", "Zn", "Zn", "Zn", "Zn", "Zn", "Zn", "Zn", "Zn", "Zn", "Zn", "Zn", "Zn", "Zn", "Zn", "Zn", "Zn", "Zn", "Zn", "Zn", "Zn", "Zn"], "positions_angstrom": [[-0.003, 1.773, 5.5], [-1.537, 4.431, 5.5], [-3.071, 7.088, 5.5], [3.066, 1.773, 5.5], [1.532, 4.431, 5.5], [-0.003, 7.088, 5.5], [6.135, 1.773, 5.5], [4.6, 4.431, 5.5], [3.066, 7.088, 5.5], [1.529, 0.889, 7.719], [-0.006, 3.547, 7.719], [-1.54, 6.204, 7.719], [4.597, 0.889, 7.719], [3.063, 3.547, 7.719], [1.529, 6.204, 7.719], [7.666, 0.889, 7.719], [6.132, 3.547, 7.719], [4.597, 6.204, 7.719], [9.203, 0.002, 8.976], [7.669, 2.659, 8.976], [6.134, 5.317, 8.976], [3.066, 0.002, 8.976], [1.531, 2.659, 8.976], [-0.003, 5.317, 8.976], [6.134, 0.002, 8.976], [4.6, 2.659, 8.976], [3.066, 5.317, 8.976], [0.0, 1.772, 10.237], [-1.534, 4.429, 10.237], [-3.069, 7.087, 10.237], [3.069, 1.772, 10.237], [1.534, 4.429, 10.237], [0.0, 7.087, 10.237], [6.137, 1.772, 10.237], [4.603, 4.429, 10.237], [3.069, 7.087, 10.237], [1.533, 0.885, 12.465], [-0.003, 3.531, 12.455], [-1.548, 6.206, 12.456], [4.592, 0.891, 12.455], [3.068, 3.529, 12.456], [1.533, 6.2, 12.457], [7.682, 0.892, 12.456], [6.136, 3.542, 12.445], [4.612, 6.205, 12.455], [0.016, 1.762, 14.725], [-1.54, 4.423, 14.67], [-3.075, 7.104, 14.726], [3.051, 1.756, 14.725], [1.534, 4.402, 14.674], [-0.025, 7.095, 14.674], [6.133, 1.774, 14.67], [4.606, 4.426, 14.671], [3.087, 7.099, 14.674], [-4.588, 7.986, 16.009], [-1.523, 2.656, 15.941], [-3.081, 5.324, 15.942], [-1.56, 7.978, 16.009], [1.536, 2.631, 16.008], [-0.006, 5.311, 15.894], [1.531, 7.974, 15.895], [4.594, 2.641, 15.941], [3.069, 5.312, 15.895], [1.531, 0.883, 17.418], [0.005, 3.579, 17.19], [-1.53, 6.165, 17.176], [4.629, 0.857, 17.192], [3.09, 3.564, 17.175], [1.531, 6.198, 17.084], [7.635, 0.892, 17.177], [6.134, 3.54, 17.125], [4.562, 6.186, 17.193], [-1.052, 7.534, 19.504], [0.296, 5.396, 19.366], [1.448, 7.662, 19.37], [1.528, 0.882, 20.38], [1.66, 3.297, 19.501], [2.839, 5.533, 19.369], [8.578, -0.211, 19.507], [3.69, 1.984, 19.499], [4.822, 4.207, 19.436], [6.005, 6.429, 19.503], [6.207, 2.069, 19.44], [-1.84, 4.336, 19.436], [-0.506, 2.203, 19.498], [-0.992, 5.603, 21.685], [0.812, 3.796, 22.304], [1.516, 6.183, 21.658], [-2.72, 7.34, 22.352], [2.637, 1.939, 22.366], [3.276, 4.299, 21.676], [3.936, 6.763, 22.302], [4.404, 0.014, 22.308], [5.088, 2.483, 22.033], [5.734, 4.94, 22.054], [6.868, 0.672, 21.699], [7.541, 3.152, 22.021], [0.032, 1.3, 22.352], [-1.318, 6.998, 24.698], [0.453, 5.158, 24.698], [1.161, 7.612, 24.698], [1.515, 0.865, 24.698], [2.223, 3.318, 24.698], [2.931, 5.772, 24.698], [8.242, 0.252, 24.698], [3.993, 1.479, 24.698], [4.702, 3.932, 24.698], [5.41, 6.385, 24.698], [6.472, 2.092, 24.698], [-2.026, 4.545, 24.698], [-0.256, 2.705, 24.698], [-0.964, 5.567, 27.068], [0.807, 3.727, 27.068], [1.515, 6.18, 27.068], [-2.734, 7.407, 27.068], [2.577, 1.888, 27.068], [3.285, 4.341, 27.068], [3.993, 6.794, 27.068], [4.348, 0.048, 27.068], [5.056, 2.501, 27.068], [5.764, 4.954, 27.068], [6.826, 0.661, 27.068], [7.534, 3.114, 27.068], [0.098, 1.274, 27.068]]}, "work_of_adhesion_is_capped": "The calculated work to part is larger than the metal's own work of cohesion, so the work of adhesion is the latter. The work to part is the interface's, and a margin of under about 0.1 J/m² doesn't settle which would break first.", "notes_on_the_results": {"warnings": ["The ceramic's top, from which the height is taken, is at its highest Ta, and 0.25 Å above the bare face's. Of the atoms in its outer 1 Å, 1 of 9 Ta has risen by 0.25 Å. The rest have kept their heights within 0.1 Å."]}, "run_times": ["search of a film's placings with PET-MAD (124 atoms): 99 s on 16 vCPUs (AMD EPYC).", "r²SCAN+rVV10 relaxation of a slab, 5 runs (52 to 124 atoms): 32 to 414 s each on 16 vCPUs (AMD EPYC, Intel Xeon)."]}